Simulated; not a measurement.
{"property": "capture of carriers at a defect's level", "host": "zinc-blende GaAs", "formula": "GaAs", "space_group": "F-43m", "defect": "Sn on a site of Ga next to an interstitial H", "symbol": "Sn_Ga–H_i", "level": "(+2/+1)", "series": ["Capture at the levels of Sn_Ga–H_i in zinc-blende GaAs", "Capture at the (+2/+1) level of Sn_Ga in zinc-blende GaAs, alone and with a neighbouring defect", "Capture at the (+2/+1) level of H_i in zinc-blende GaAs, alone and with a neighbouring defect"], "method": "Every value is calculated by DFT, and not measured, in our plane-wave PAW DFT code. Each is under its method's name: the screened hybrid HSE06; DD-r²SCAN, which is r²SCAN with a share of 1/ε∞ = 0.086 of unscreened exact exchange; the middle-range hybrid HISS; or plain r²SCAN, whose gap is too narrow. The cell has 216 sites, on r²SCAN's lattice, with one mean-value k-point and smooth cutoffs centred on 480 eV (HSE06 and HISS) and 510 eV (DD-r²SCAN and r²SCAN). The defect's runs and the band edges take large frozen cores for As. Each charge's start came from a search of many sites, shapes and spins in r²SCAN and HSE06, on an earlier build. HSE06 relaxed those starts. To find two states that a downhill path joins, one charge's structure is then given the other charge and relaxed. Each method relaxed both states at those spins, and followed each along the line through the minima, with closed shells kept unpolarised. Lower electronic states were searched for at both minima's structures, and not at the other points. The points take a looser SCF tolerance than the default, which moved a test's energy by under 0.2 meV. Where the carrier leaves its orbital on the defect, the difference of the two curves is extended as a straight line. Levels have Kumagai and Oba's correction (Phys. Rev. B 89, 195205), and count from that method's own band edges. The ions beyond the cell are added, as a second vibration that a point charge displaces, to the relaxation energies, Huang–Rhys factors, light, barriers and cross-sections. Cross-sections follow Alkauskas, Yan and Van de Walle (Phys. Rev. B 90, 075202), on each method's anharmonic curves. All take HSE06's electron–phonon coupling with the bands within 26 meV of the edge, uncorrected for the cell's charge, and a point charge's Sommerfeld factor at HSE06's harmonic mean mass. That analysis is by our own code. There is no spin–orbit coupling, dispersion term, vibrational entropy or narrowing of the gap by vibrations.", "lab_check": {"result": "This kind missed most of the marks that were set before it was compared with measurements. Only its levels passed. The figures are HSE06's, mostly for Si, Ge and GaN, and no gate oxide or silicon nitride was checked.", "levels": "Passed in HSE06 and DD-r²SCAN, and missed in the other two. 55 of 57 were found, and missed by 0.13 eV on average (10% of the gap), and by up to 0.67. DD-r²SCAN's missed by 0.13, HISS's by 0.18 and r²SCAN's by 0.28. Differences within a host missed by 0.14 eV, which is 90% of their mean size, though those over 0.2 eV had the right sign in 93% of pairs. The only three in oxides (Ga₂O₃ and ZnO) were all about 0.4 eV too shallow (34 to 71% of their depth). HSE06's gaps of GaN and AlN are 8% too narrow, and the other hybrids' 5 to 16% too wide. Oxides' gaps may be further off.", "relaxation_energies": "Missed. 20 were too large by 0.17 eV on average (53% of the measured mean), as an offset and not a factor, and the other hybrids' were larger still. In GaN about 0.07 eV of that comes from how the measured ones are defined. Changes within a host were good to 28%, and those over 0.1 eV had the right sign in 96% of pairs. Ten phonon energies were 37% too low, largely as they leave out the ions beyond the cell.", "light": "Missed. All 16 energies were too low, by 0.45 eV on average (17%; DD-r²SCAN's missed by 12% and HISS's by 11%) and by up to 1.3 in ZnO, though changes over 0.2 eV within a host all had the right sign. Ten widths in GaN were within 11% on average, but their order was unreliable.", "cross_sections": "Missed badly. 30 of 44 got a value. The 16 that release under three times their relaxation energy were off by a median factor of 10, and by up to 10⁵. The other 14 were off by a median factor of about 6,000, and by up to 10¹⁰ or more, nearly all too low, as were all 7 at attractive centres.", "barriers": "Missed. The cross-sections' own had a value for only 11, which missed by 0.02 eV on average, or as much as their size. Of the 16 classical barriers on the curves, 8 were under 0.1 eV, and the rest were 0.12 to 2.3 eV. So a high barrier or a small cross-section here doesn't show that the real capture is slow."}, "known_error": "A random sample, of 69 levels of 25 defects, was repeated in HSE06 in a cell about twice as large, at one k-point. In gaps over 2 eV the levels moved by 0.3% of the gap on average, the relaxation energies by 1.5% of their mean and the barriers by 5% of theirs. In narrower gaps those were 1.3%, 7% and 27%, the last mostly in a few cases. Cross-sections typically moved under twofold, but at worst by over 10⁵ (in Ge). By the later, fuller set of those repeats, about one in nine distances between the minima, and one in seven Huang–Rhys factors, moved by 10% or more. Searching 26 crossings in all coordinates changed their barriers by about 20% of their mean, and lowered 5 by over 0.1 eV. In a small cell, VASP's HSE06 repeated 172 sums of the two relaxation energies to 0.3% of their mean in the wider gaps, and to 0.5% in the narrower. In one more it ended in another electronic state, and was 55% higher. A barrier that rests on an extended curve is rough. Searching 61 defects again, with three times the random moves, found a lower state at 7 of their 183 stable charges (4%).", "definitions": "Q is the mass-weighted distance along the straight line from the higher charge's minimum (x = 0) to the lower's (x = 1). A charge's relaxation energy is its energy at the other's structure above its own minimum. Its phonon energy is from the cell's curvature along Q about that minimum, and its Huang–Rhys factor counts the phonons in its relaxation. A barrier on the curves is the least classical energy at which the two states meet, with the carrier at its band's edge. Tunnelling or a crossing off the line can make a real activation energy far lower, and a repulsive centre's field adds to it. Marcus's is (released − λ)²/4λ, for the mean relaxation energy λ, where the two are within twofold. A capture is inverted if it releases more than the final charge's relaxation energy. Light's energies are vertical ones, between the level and that band's edge. They're given where they lie in the gap and both charges keep the carrier on the defect, and don't show that it glows. A width is at half height, for a Gaussian. It takes one vibration along the line for all those in the cell, and so is narrower than they would give wherever soft and stiff ones both take part. A cross-section is for direct capture by many phonons alone, into one final structure, and is the coefficient over √(3kT/m), with the density-of-states mass. It leaves out capture through excited or hydrogen-like states, other vibrations, Auger capture and light, so a real one can be far larger. The carrier is taken to be in its band, though many oxides trap holes by themselves. A host's atom between the sites, with an empty site beside it, has sometimes just swung aside by about 1 Å, with its bonds whole. A small v is a vacancy.", "notes_with_values_in_HSE06_unless_they_name_another_method": ["Some of these results are doubtful; see the notes after them."], "band_gap_eV": {"HSE06": 1.35, "DD-r²SCAN": 1.35, "HISS": 1.72, "r²SCAN": 0.96}, "level_above_valence_band_eV": {"HSE06": 0.77, "DD-r²SCAN": 0.74, "HISS": 1.03, "r²SCAN": 0.52}, "distance_between_the_minima_u½Å": {"HSE06": 7.65, "DD-r²SCAN": 7.45, "HISS": 7.61, "r²SCAN": 7.53}, "longest_move_of_an_atom_Å": {"HSE06": 2.06, "DD-r²SCAN": 2.02, "HISS": 2.03, "r²SCAN": 2.02}, "part_of_each_relaxation_energy_from_ions_beyond_the_cell_eV": 0.01, "states": [{"charge": 2, "net_spin_μB": 0, "structure_in_HSE06": "One Sn lies on a 4-fold site of Ga, with 4 As at 2.57 to 2.61 Å and 1 H at 3.15 Å. One H lies between the sites, with 1 As at 1.53 Å. Those two atoms are 3.15 Å apart. Of the host's other atoms, these have drawn apart: Ga–As from 2.45 to 3.42 Å.", "relaxation_is_a_rough_one_from_an_extended_curve_in": "r²SCAN", "relaxation_energy_eV": {"HSE06": 1.05, "DD-r²SCAN": 1.01, "HISS": 1.27, "r²SCAN": 0.89}, "phonon_energy_meV": {"HSE06": 41, "DD-r²SCAN": 41, "HISS": 42, "r²SCAN": 40}, "Huang_Rhys_factor": {"HSE06": 26.0, "DD-r²SCAN": 25.0, "HISS": 31.0, "r²SCAN": 23.0}}, {"charge": 1, "net_spin_μB": 1, "structure_in_HSE06": "One Sn lies on a 4-fold site of Ga, with 4 As at 2.60 to 2.96 Å. One H lies between the sites, with 1 As at 1.56 Å. Those two atoms are 4.51 Å apart.", "relaxation_is_a_rough_one_from_an_extended_curve_in": "HSE06, DD-r²SCAN and r²SCAN", "relaxation_energy_eV": {"HSE06": 1.96, "DD-r²SCAN": 1.92, "HISS": 0.63, "r²SCAN": 1.78}, "phonon_energy_meV": {"HSE06": 43, "DD-r²SCAN": 43, "HISS": 44, "r²SCAN": 42}, "Huang_Rhys_factor": {"HSE06": 46.0, "DD-r²SCAN": 44.0, "HISS": 14.0, "r²SCAN": 42.0}}], "electron_capture": {"reaction": "Sn_Ga–H_i(+2) + e⁻ → Sn_Ga–H_i(+1)", "centre": "attractive", "energy_released_eV": {"HSE06": 0.58, "DD-r²SCAN": 0.6, "HISS": 0.69, "r²SCAN": 0.44}, "barrier_rests_on_an_extended_curve_in": "HSE06, DD-r²SCAN, HISS and r²SCAN", "barrier_on_the_curves_eV": {"HSE06": 1.61, "DD-r²SCAN": 1.48, "HISS": 1.44, "r²SCAN": 1.61}, "Marcus's_barrier_eV": {"HSE06": 0.14, "DD-r²SCAN": 0.13}, "emitted_light_eV": {"HISS": 0.06}, "doubts_on_the_cross_section": "An attractive centre often captures much faster through its hydrogen-like states.", "direct_multiphonon_cross_section_at_300_K_cm²": {"HSE06": "under 1e-24", "DD-r²SCAN": "under 1e-24", "HISS": "under 1e-24", "r²SCAN": "under 1e-24"}, "in_HSE06": {"coupling_eV_per_u½Å": 0.0067, "coupling_taken_at": "Sn_Ga–H_i(+1)", "Sommerfeld_factor_at_300_K": 5.9}}, "hole_capture": {"reaction": "Sn_Ga–H_i(+1) + h⁺ → Sn_Ga–H_i(+2)", "centre": "repulsive", "energy_released_eV": {"HSE06": 0.77, "DD-r²SCAN": 0.74, "HISS": 1.03, "r²SCAN": 0.52}, "barrier_on_the_curves_eV": {"HSE06": 0.49, "DD-r²SCAN": 0.52, "HISS": 0.34, "r²SCAN": 0.9}, "Marcus's_barrier_eV": {"HSE06": 0.09, "DD-r²SCAN": 0.09}, "absorbed_light_that_frees_the_carrier_eV": {"HISS": 1.66}, "doubts_on_the_cross_section": "In HSE06, DD-r²SCAN and HISS the curves cross close to the minimum at which the coupling was taken, where a coupling that is linear in the move vanishes, so the cross-section may be off tenfold or more, mostly by being too small.", "direct_multiphonon_cross_section_at_300_K_cm²": {"HSE06": 8.4e-22, "DD-r²SCAN": 6.3e-22, "HISS": 2.3e-20, "r²SCAN": "under 1e-24"}, "its_range_among_the_hybrids_in_decades": 1.6, "in_HSE06": {"coupling_eV_per_u½Å": 0.034, "coupling_taken_at": "Sn_Ga–H_i(+1)", "Sommerfeld_factor_at_300_K": 0.13, "coefficient_at_300_K_cm³_per_s": 1.3e-14, "cross_section_cm²": {"150 K": "under 1e-24", "450 K": 6e-20}, "its_activation_energy_near_300_K_eV": 0.31}}, "agreement_between_methods": {"the_level_lies": {"in the gap's upper half": "HSE06, DD-r²SCAN, HISS and r²SCAN"}, "the_lower_barrier_on_the_curves_is": {"the hole's": "HSE06, DD-r²SCAN, HISS and r²SCAN"}, "the_electron's_capture_is": {"not inverted": "HSE06, DD-r²SCAN and r²SCAN", "inverted": "HISS"}, "the_hole's_capture_is": {"not inverted": "HSE06, DD-r²SCAN, HISS and r²SCAN"}, "range_of_λ_among_the_hybrids_as_percent_of_its_mean": 42}, "atoms_in_HSE06": {"orbital_that_takes_the_carrier": "By Löwdin's projections at x = 0.5 and one k-point, which can make like atoms differ, it has 29% on Sn1 (mostly s), 10% on As1 (mostly p), 9% on As2 (mostly p), 7% on Ga1 (mostly p), 6% on As3 (mostly p) and 6% on As4 (mostly p), and 9% on the half of the atoms that is furthest from the defect.", "bonds_and_near_distances_that_change_most_Å_from_+2_to_+1": ["Ga1–As1 3.416 → 2.476", "Ga1–H1 1.896 → 2.755", "As1–Sn1 2.607 → 2.955", "As7–Ga1 2.398 → 2.451", "Ga1–As6 2.403 → 2.436", "Ga1–As5 2.403 → 2.436"], "columns": "atom | place at x = 0, in Å from the defect's middle | move to x = 1, in Å | moments at x = 0 and 1, in μB | Bader charges likewise", "nearest_atoms": ["H1 | 1.08 0.38 1.08 | 0.55 1.91 0.55 | 0.00 0.09 | -0.32 -0.22", "Sn1 | -1.08 -0.38 -1.08 | 0.11 0.05 0.11 | 0.00 0.30 | 0.86 0.74", "As1 | 0.27 1.39 0.27 | 0.47 -0.02 0.47 | 0.00 0.08 | -0.27 -0.45", "Ga1 | 2.19 -0.68 2.19 | -0.26 0.24 -0.26 | 0.00 0.01 | 0.80 0.81", "As2 | -2.53 1.18 -2.53 | 0.04 -0.03 0.04 | 0.00 0.07 | -0.77 -0.78", "As3 | -2.49 -1.84 0.52 | 0.00 0.00 -0.01 | 0.00 0.07 | -0.76 -0.78", "As4 | 0.52 -1.84 -2.49 | -0.01 0.00 0.00 | 0.00 0.07 | -0.76 -0.78", "As5 | 3.33 -1.82 0.41 | -0.05 0.03 0.01 | 0.00 0.00 | -0.80 -0.81", "As6 | 0.41 -1.82 3.33 | 0.01 0.03 -0.05 | 0.00 0.00 | -0.80 -0.81", "As7 | 3.33 1.10 3.33 | -0.02 -0.05 -0.02 | 0.00 0.01 | -0.80 -0.80"]}, "curves_in_HSE06": {"columns": "x | Q in u½Å | the cell's energy in eV above its own minimum, of Sn_Ga–H_i(+2) | of Sn_Ga–H_i(+1). Brackets mark a point that the curve leaves out, as one charge's electrons are changing their state there or before it, and a dash one that wasn't obtained.", "points": ["-0.52 | -3.98 | 2.116 | –", "-0.37 | -2.87 | 1.278 | –", "-0.23 | -1.75 | 0.553 | (0.926)", "-0.10 | -0.78 | 0.124 | (0.646)", "0.00 | 0.00 | 0.000 | (0.619)", "0.10 | 0.76 | 0.132 | (0.773)", "0.20 | 1.53 | 0.525 | (1.166)", "0.30 | 2.29 | 1.093 | (1.718)", "0.40 | 3.06 | 1.646 | (2.152)", "0.50 | 3.82 | 1.967 | 2.177", "0.60 | 4.59 | 1.950 | 1.800", "0.70 | 5.35 | 1.677 | 1.187", "0.80 | 6.12 | 1.332 | 0.571", "0.90 | 6.88 | 1.086 | 0.145", "1.00 | 7.65 | 1.036 | 0.000", "1.10 | 8.40 | (1.205) | 0.128", "1.22 | 9.30 | (1.651) | 0.559", "1.36 | 10.38 | (2.403) | 1.330", "1.50 | 11.49 | (3.253) | 2.321"]}, "host_crystal": {"primitive_cell_Å": ["2.8340 -2.8341 0.0000", "-2.8340 0.0000 -2.8340", "2.8340 2.8341 0.0000"], "supercell_matrix": [[3, 6, 3], [3, 0, 3], [3, 0, -3]], "nearest_image_Å": 17, "means_over_directions_in_r²SCAN": {"optical_permittivity": 11.67, "static_permittivity": 13.6, "mean_longitudinal_optical_phonon_meV": 36}, "masses_of_one_band_and_valley_in_HSE06": {"electron": {"density_of_states": 0.061, "harmonic_mean": 0.061}, "hole": {"density_of_states": 0.58, "harmonic_mean": 0.13}}}, "notes_on_the_results": {"notes_with_values_in_HSE06_unless_they_name_another_method": ["Sn_Ga–H_i(+1) is never the lowest charge (a negative U), by at least 0.36 eV: +2 and 0 are equal at 0.44 eV from the valence band's edge.", "In the search for starts this pair at +2 lay above its separated parts at every Fermi level, so there it isn't bound, and would last only while they can't move.", "When the lowest Sn_Ga–H_i(+2) was given an electron, it relaxed to a state 0.29 eV above the lowest Sn_Ga–H_i(+1).", "In HSE06, DD-r²SCAN, HISS and r²SCAN a curve has a hump between the minima, so the straight line is a poor path, and its barriers, phonon energies and cross-sections may be far off.", "In HISS the carrier changes its orbital on the defect between the minima. The curves keep to one orbital, so barriers beyond that change are less sure.", "In this host bonds that should be equal can come out slightly unequal. "]}, "run_times": ["HSE06 relaxation and search for lower electronic states in our DFT code, 4 runs (217 atoms): 43 to 67 s each on one H100.", "HSE06 in our DFT code: both charges' relaxations, the points of both curves, and the searches for lower electronic states (217 atoms): 780 s on one H100.", "HSE06 relaxation of the perfect supercell, and band edges in the primitive cell, in our DFT code (216 atoms): 14 s on one H200.", "HSE06 electron–phonon couplings with the band edges in our DFT code (217 atoms): 353 s on one H100.", "DD-r²SCAN in our DFT code: both charges' relaxations, the points of both curves, and the searches for lower electronic states (217 atoms): 811 s on one H100.", "DD-r²SCAN relaxation of the perfect supercell, and band edges in the primitive cell, in our DFT code (216 atoms): 17 s on one H100.", "HISS in our DFT code: both charges' relaxations, the points of both curves, and the searches for lower electronic states (217 atoms): 739 s on one H100.", "HISS relaxation of the perfect supercell, and band edges in the primitive cell, in our DFT code (216 atoms): 37 s on one H100.", "r²SCAN in our DFT code: both charges' relaxations, the points of both curves, and the searches for lower electronic states (217 atoms): 4,245 s on 32 vCPUs (AMD EPYC 9755).", "r²SCAN relaxation of the perfect supercell, and band edges in the primitive cell, in our DFT code (216 atoms): 69 s on 32 vCPUs (AMD EPYC 9755)."]}